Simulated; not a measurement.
{"material": "amorphous SiO₂/largely crystalline HfO₂ with an oxide layer of 50% Al and 50% Y", "family": "dipole layers between amorphous silica and largely crystalline hafnia", "design": {"dopant": "Y", "codopant": "Al", "share": 50}, "added_cations_1e14_per_cm2": {"Al": 3.63, "Y": 3.63}, "method": "Learned potentials made this structure. NEP89 quenched the two films, and PET-MAD relaxed them, and then, with every mass set to 25 u, melted the middle of the stack at 5000 K, held it at 3200 K for 4.5 ps, cooled it to 1400 K in 9 ps and then to 100 K, and relaxed it. r²SCAN at 500 eV (PAW, Γ point, dipole correction) then relaxed it for up to 12 steps, towards 0.12 eV/Å. Atoms tagged 0 stayed where the potentials put them, and those tagged 2 moved as one body. The undoped stacks' and crystalline oxides' values were calculated beforehand in the DFT code, with the same PAW files. A threshold shift is the vacuum step of a blank, which is the same stack with a layer of HfO₂, less this stack's.", "check_against_measurements": "This method missed its check: for six elements, differences between mean shifts were 0.32 V off, where 0.25 was allowed and predicting no change gives 0.44. That supports a large change's direction, and not its size. The other quantities are unchecked. Measured with Al alone, in other stacks: +40 mV for each 10¹⁴/cm² (Suarez-Segovia et al., IEEE Electron Device Letters), and +0.12 V for 0.56 nm of its oxide (Zheng et al., IEEE Transactions on Electron Devices, 2022). Measured with Y alone, in other stacks: −0.14 V for 0.1 nm of its oxide, and −0.22 V for 0.7 nm (Zheng et al., IEEE Transactions on Electron Devices, 2022).", "limits": "There is no silicon channel, gate metal or fixed charge, and the layer was put at the interface by hand. The potentials have no explicit long-range electrostatics. PET-MAD's energies favour large dipoles more than r²SCAN's do, so it probably exaggerates differences between layers. The slab's free faces can set its gap. The melt's height is fixed by an assumed volume for each oxide, which the added thickness mostly repeats.", "note": "This is one small glass. Its step scatters from glass to glass by 0.6 to 1.2 V, depending on the layer, so only the mean of many is a prediction. A state's shares are as the DFT code divides it among the atoms, and another division would give other shares.", "zero_of_the_shifts": "The blank only adds HfO₂ to HfO₂, which should shift nothing, yet its vacuum step lies 0.26 ± 0.05 V from that of the stack with no layer, for an unknown cause. So the zero of these shifts is unsure by about that much, and those from the blank were mostly more negative than the measured ones. This layer's mean shift is negative from the blank and positive from the stack with no layer, so the calculation doesn't show which way it moves a threshold.", "threshold_shift_of_all_cells_V": {"mean": -0.181, "standard_error": 0.07, "cells": 128, "mean_from_the_stack_with_no_layer": 0.084}, "r2SCAN": {"vacuum_step_hafnia_less_silica_eV": -1.246, "slab_gap_eV": 3.32, "highest_filled_state_shares": {"Si": 0.0, "O": 0.95, "Hf": 0.01, "Y": 0.0, "Al": 0.04}, "lowest_empty_state_shares": {"Si": 0.0, "O": 0.46, "Hf": 0.54, "Y": 0.0, "Al": 0.0}, "threshold_shift_V": -0.37, "largest_force_left_eV_per_angstrom": 0.068, "dopants": {"Al": {"effective_coordination_number": 3.91, "oxygen_bond_angstrom": 1.76, "share_of_its_oxygens_on_Si": 0.17, "share_of_its_oxygens_on_Hf": 0.67}, "Y": {"effective_coordination_number": 4.58, "oxygen_bond_angstrom": 2.218, "share_of_its_oxygens_on_Si": 0.47, "share_of_its_oxygens_on_Hf": 0.53}}, "Si_O_Si_bridges": 43, "oxygens_on_one_Si": 10, "O_O_bonds": 0}, "structure_from_the_learned_potentials": {"cell_angstrom": [10.5, 10.5, 29.0], "elements": "Si O Si O O O O O O Si O O O O Si Si O Si O Si O O O O Si O Si Si O O Si O O Si Si Si O O O Si O Si O O O Si Si Si Si O O O O O O O O O O O Si Si O O Si O O Si O O O O Hf O O O O O O O O O O O Hf Hf Hf O Hf O O O O O Hf Hf O O Hf O Hf O O O Hf O O O O Hf Hf O O Hf O O O O Hf Hf O O Hf Hf O O Hf O O Hf O O O Hf Hf O O O Hf O Hf O Hf O Y Al O O O Al O O Al Y Y O Al O O O Y O O O", "tags": "11101010110010101110000110000110000010011010110111100110111000100001110011112122211211121222111221212222121122212221211121121112211112211221222211111111111111111111", "positions_angstrom": [[5.553, 8.265, 11.845], [0.039, 0.781, 10.437], [1.409, 7.543, 10.37], [9.895, 1.526, 6.292], [0.049, 2.158, 12.662], [2.95, 8.216, 5.57], [1.221, 7.271, 11.967], [3.954, 6.67, 8.994], [0.266, 9.92, 12.78], [10.301, 9.47, 17.37], [7.539, 0.433, 5.523], [5.524, 9.154, 5.494], [7.823, 5.177, 13.234], [8.316, 4.594, 7.935], [7.217, 0.113, 11.567], [4.426, 3.384, 8.817], [8.959, 1.79, 15.461], [7.246, 4.347, 9.202], [1.613, 2.773, 10.664], [0.412, 2.685, 6.835], [1.203, 8.597, 7.481], [1.874, 0.763, 8.459], [1.94, 2.366, 6.418], [7.601, 5.519, 10.292], [7.656, 6.0, 11.859], [10.326, 4.081, 6.27], [7.068, 9.426, 5.965], [8.041, 10.284, 8.564], [0.317, 2.795, 8.463], [5.283, 8.599, 10.249], [1.14, 3.29, 12.165], [9.375, 7.399, 7.515], [2.1, 6.208, 7.064], [9.219, 7.242, 5.898], [4.06, 9.236, 6.224], [2.875, 1.327, 7.269], [10.019, 0.475, 17.805], [3.12, 4.274, 8.489], [8.546, 5.795, 5.572], [10.157, 0.721, 12.04], [6.773, 9.263, 12.349], [1.636, 7.568, 6.291], [6.281, 6.844, 12.022], [5.764, 4.244, 8.464], [7.132, 3.107, 10.305], [5.832, 2.764, 11.306], [8.265, 1.59, 6.4], [4.078, 8.254, 9.246], [10.486, 6.271, 12.56], [4.517, 2.945, 10.36], [7.651, 10.171, 10.084], [0.289, 7.352, 5.365], [3.415, 0.221, 6.225], [9.087, 6.892, 11.925], [2.658, 8.554, 10.087], [9.588, 9.929, 8.229], [0.351, 4.759, 12.13], [6.036, 1.172, 11.605], [6.11, 4.307, 17.939], [7.849, 1.303, 7.979], [10.303, 8.498, 8.278], [2.657, 5.803, 8.538], [1.545, 6.096, 9.664], [7.112, 9.356, 7.597], [8.732, 4.411, 6.391], [4.313, 8.902, 7.775], [8.168, 8.371, 5.363], [0.992, 1.758, 9.525], [2.259, 3.296, 13.279], [0.04, 8.178, 9.832], [4.19, 2.051, 7.915], [7.878, 3.098, 5.899], [2.326, 9.117, 19.748], [0.716, 3.687, 16.333], [0.645, 8.357, 20.174], [2.368, 8.146, 15.171], [0.826, 4.238, 23.636], [3.208, 3.738, 18.323], [4.328, 4.239, 23.636], [0.827, 9.488, 23.636], [9.579, 1.829, 21.626], [4.982, 2.058, 19.096], [9.222, 3.074, 17.994], [7.828, 9.487, 23.635], [9.828, 7.082, 19.511], [8.102, 4.752, 18.172], [5.551, 7.188, 19.331], [4.329, 9.487, 23.636], [1.307, 4.581, 18.259], [6.078, 9.805, 21.816], [6.076, 1.832, 21.627], [9.579, 9.804, 21.815], [6.479, 8.888, 18.771], [8.563, 0.527, 12.353], [6.645, 8.712, 16.625], [2.577, 8.337, 23.207], [4.324, 7.047, 23.574], [4.698, 5.427, 19.999], [9.579, 3.088, 23.209], [6.144, 2.069, 14.975], [4.328, 5.672, 22.106], [7.83, 4.238, 23.637], [7.83, 7.046, 23.576], [4.329, 1.798, 23.583], [9.792, 1.647, 19.371], [2.578, 4.556, 21.818], [4.004, 0.083, 19.949], [3.92, 3.589, 15.524], [9.579, 4.552, 21.814], [6.078, 3.087, 23.21], [9.579, 8.336, 23.207], [7.934, 0.696, 19.974], [0.828, 7.046, 23.58], [4.33, 0.425, 22.11], [2.572, 7.083, 21.622], [7.616, 7.343, 15.309], [0.829, 1.797, 23.582], [1.426, 9.023, 17.698], [2.967, 9.725, 16.314], [4.425, 5.004, 16.867], [2.58, 1.835, 21.628], [3.784, 7.963, 19.162], [6.174, 0.354, 19.112], [2.578, 3.089, 23.211], [9.276, 8.458, 18.109], [4.833, 9.258, 16.304], [2.829, 1.83, 19.168], [6.079, 4.555, 21.818], [6.079, 7.08, 21.624], [5.774, 3.68, 19.833], [7.857, 6.274, 19.622], [0.78, 5.633, 19.955], [7.703, 3.645, 19.866], [7.829, 0.422, 22.109], [0.828, 5.674, 22.106], [1.133, 0.486, 19.962], [2.616, 0.275, 14.685], [7.828, 1.796, 23.578], [0.83, 0.424, 22.11], [5.652, 6.782, 17.386], [7.83, 5.671, 22.107], [9.581, 7.08, 21.624], [6.078, 8.337, 23.206], [2.579, 9.808, 21.819], [2.305, 9.085, 13.268], [7.432, 5.613, 14.914], [0.991, 2.854, 19.279], [10.416, 6.708, 14.105], [8.382, 4.619, 16.07], [9.502, 3.205, 16.203], [6.809, 0.492, 17.304], [5.571, 3.554, 12.656], [5.398, 3.483, 14.409], [0.827, 6.934, 16.046], [8.881, 8.81, 14.043], [4.218, 8.478, 12.646], [7.364, 1.118, 15.663], [5.777, 5.074, 15.195], [10.047, 5.85, 17.803], [2.507, 5.837, 17.05], [2.196, 2.409, 15.232], [2.695, 0.994, 17.386], [10.233, 9.027, 15.801], [7.483, 9.9, 15.174]]}, "structure_after_r2SCAN": {"cell_angstrom": [10.5, 10.5, 29.0], "elements": "Si O Si O O O O O O Si O O O O Si Si O Si O Si O O O O Si O Si Si O O Si O O Si Si Si O O O Si O Si O O O Si Si Si Si O O O O O O O O O O O Si Si O O Si O O Si O O O O Hf O O O O O O O O O O O Hf Hf Hf O Hf O O O O O Hf Hf O O Hf O Hf O O O Hf O O O O Hf Hf O O Hf O O O O Hf Hf O O Hf Hf O O Hf O O Hf O O O Hf Hf O O O Hf O Hf O Hf O Y Al O O O Al O O Al Y Y O Al O O O Y O O O", "tags": "11101010110010101110000110000110000010011010110111100110111000100001110011112122211211121222111221212222121122212221211121121112211112211221222211111111111111111111", "positions_angstrom": [[5.71, 8.198, 11.797], [0.025, 0.807, 10.393], [1.448, 7.567, 10.343], [9.895, 1.526, 6.292], [0.217, 2.131, 12.635], [2.95, 8.216, 5.57], [1.313, 7.245, 11.932], [3.954, 6.67, 8.994], [0.371, 9.902, 12.667], [10.709, 9.371, 17.15], [7.539, 0.433, 5.523], [5.524, 9.154, 5.494], [8.072, 5.036, 13.099], [8.316, 4.594, 7.935], [7.293, 0.104, 11.573], [4.426, 3.384, 8.817], [9.353, 1.676, 15.274], [7.26, 4.319, 9.175], [1.736, 2.701, 10.604], [0.412, 2.685, 6.835], [1.203, 8.597, 7.481], [1.874, 0.763, 8.459], [1.94, 2.366, 6.418], [7.678, 5.474, 10.248], [7.81, 5.938, 11.799], [10.326, 4.081, 6.27], [7.068, 9.426, 5.965], [8.041, 10.284, 8.564], [0.317, 2.795, 8.463], [5.397, 8.512, 10.199], [1.292, 3.247, 12.094], [9.375, 7.399, 7.515], [2.1, 6.208, 7.064], [9.219, 7.242, 5.898], [4.06, 9.236, 6.224], [2.875, 1.327, 7.269], [10.461, 0.384, 17.576], [3.12, 4.274, 8.489], [8.546, 5.795, 5.572], [10.231, 0.729, 12.006], [6.891, 9.227, 12.312], [1.636, 7.568, 6.291], [6.46, 6.794, 12.023], [5.764, 4.244, 8.464], [7.182, 3.048, 10.227], [5.905, 2.717, 11.242], [8.265, 1.59, 6.4], [4.133, 8.243, 9.246], [10.626, 6.174, 12.484], [4.561, 2.907, 10.343], [7.69, 10.155, 10.084], [0.289, 7.352, 5.365], [3.415, 0.221, 6.225], [9.233, 6.849, 11.869], [2.719, 8.573, 10.102], [9.588, 9.929, 8.229], [0.489, 4.694, 11.991], [6.078, 1.131, 11.582], [6.549, 4.203, 17.757], [7.849, 1.303, 7.979], [10.303, 8.498, 8.278], [2.657, 5.803, 8.538], [1.533, 6.121, 9.634], [7.112, 9.356, 7.597], [8.732, 4.411, 6.391], [4.313, 8.902, 7.775], [8.168, 8.371, 5.363], [1.004, 1.748, 9.498], [2.454, 3.304, 13.158], [0.076, 8.216, 9.835], [4.19, 2.051, 7.915], [7.878, 3.098, 5.899], [2.766, 9.021, 19.514], [1.1, 3.596, 16.145], [1.116, 8.23, 19.97], [2.661, 8.092, 14.939], [1.282, 4.12, 23.411], [3.635, 3.642, 18.137], [4.784, 4.12, 23.411], [1.283, 9.369, 23.412], [10.035, 1.711, 21.402], [5.423, 1.954, 18.884], [9.652, 2.963, 17.793], [8.283, 9.368, 23.411], [10.272, 6.988, 19.305], [8.536, 4.64, 17.992], [5.991, 7.086, 19.152], [4.785, 9.369, 23.411], [1.719, 4.469, 18.06], [6.534, 9.686, 21.592], [6.532, 1.713, 21.402], [10.035, 9.686, 21.591], [6.897, 8.789, 18.568], [8.638, 0.577, 12.32], [7.001, 8.604, 16.446], [3.033, 8.218, 22.982], [4.78, 6.928, 23.349], [5.144, 5.312, 19.78], [10.034, 2.969, 22.984], [6.555, 1.975, 14.748], [4.784, 5.554, 21.881], [8.286, 4.119, 23.412], [8.286, 6.927, 23.352], [4.785, 1.679, 23.359], [10.236, 1.533, 19.155], [3.033, 4.438, 21.593], [4.456, -0.028, 19.731], [4.303, 3.465, 15.394], [10.034, 4.433, 21.589], [6.534, 2.968, 22.985], [10.034, 8.218, 22.983], [8.39, 0.566, 19.749], [1.284, 6.927, 23.356], [4.785, 0.307, 21.886], [3.028, 6.964, 21.398], [7.952, 7.228, 15.16], [1.284, 1.678, 23.357], [1.835, 8.92, 17.47], [3.336, 9.634, 16.071], [4.822, 4.903, 16.73], [3.036, 1.716, 21.404], [4.231, 7.852, 18.982], [6.611, 0.255, 18.91], [3.034, 2.97, 22.986], [9.705, 8.372, 17.929], [5.189, 9.135, 16.11], [3.273, 1.725, 18.961], [6.535, 4.436, 21.594], [6.535, 6.962, 21.4], [6.22, 3.561, 19.631], [8.308, 6.157, 19.439], [1.213, 5.521, 19.74], [8.148, 3.528, 19.674], [8.285, 0.304, 21.884], [1.283, 5.556, 21.882], [1.576, 0.372, 19.744], [2.931, 0.221, 14.479], [8.284, 1.677, 23.354], [1.285, 0.306, 21.885], [6.072, 6.673, 17.217], [8.286, 5.553, 21.882], [10.037, 6.961, 21.4], [6.534, 8.219, 22.982], [3.035, 9.69, 21.594], [2.475, 9.096, 13.079], [7.797, 5.5, 14.789], [1.433, 2.739, 19.066], [10.588, 6.528, 14.04], [8.781, 4.505, 15.892], [9.896, 3.092, 16.005], [7.203, 0.411, 17.101], [5.72, 3.56, 12.564], [5.758, 3.396, 14.3], [1.206, 6.822, 15.865], [9.186, 8.669, 13.884], [4.367, 8.381, 12.582], [7.757, 1.018, 15.458], [6.149, 4.974, 15.079], [10.468, 5.756, 17.602], [2.908, 5.742, 16.853], [2.562, 2.334, 15.064], [3.115, 0.874, 17.195], [10.598, 8.922, 15.592], [7.826, 9.796, 14.989]]}, "run_times": ["melt and quench of 2 cells with the learned potential PET-MAD, 64 runs (164 atoms): 1,967 to 5,320 s each on 4 vCPUs (AMD EPYC, Intel Xeon).", "r²SCAN relaxation, 128 runs (164 atoms): 101 to 835 s each on 16 vCPUs (AMD EPYC, Intel Xeon).", "HSE06 single point, 4 runs (164 atoms): 487 to 615 s each on 16 vCPUs (AMD EPYC)."]}